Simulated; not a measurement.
{"formula": "Na2SO3", "space_group": "P-3", "property": "lattice thermal conductivity", "of": {"temperature_K": 600}, "method": {"name": "the phonons' Boltzmann equation with three-phonon, four-phonon and isotope scattering, and wave-like tunnelling between branches, on forces from r²SCAN", "program": "The DFT code, phono3py 4.13 and FourPhonon 1.3, with our own scripts for the force constants", "known_error": "In our tests near 300 K, some in PBEsol, crystals that were too anharmonic for this method or had imaginary modes came out at 0.3 to 4 times the measured value."}, "notes": ["The crystal is taken as perfectly ordered, and any mixing of its elements on one kind of site, as in a solid solution, would usually lower the conductivity, and greatly if their masses differ widely.", "An element's sites are numbered in the order in which the structure lists them.", "Wavevectors q are in the reciprocal axes of the conventional cell.", "The remaining notes are on the crystal's structure and ground state.", "The gap in r²SCAN is typically 20 to 30% too narrow, by our tests."], "caution": "Some of these results are doubtful; see the notes after them.", "structure": {"cell": {"a": 5.45, "c": 6.051}, "sites": [["Na", "1a", 0, 0, 0], ["Na", "1b", 0, 0, 0.5], ["Na", "2d", "1/3", "2/3", 0.1598], ["S", "2d", "1/3", "2/3", 0.664], ["O", "6g", 0.1213, 0.3809, 0.7669]], "relaxed_in": "r²SCAN", "starting_structure": "a calculated one from the Materials Project"}, "values": {"conductivity_W_per_m_K": null}, "ground_state": {"method": "r²SCAN", "program": "dft", "energy_above_hull_meV_per_atom": 69, "magnetic_order": "none"}, "notes_on_the_results": {"notes": ["The conductivity isn't settled, since the calculation gives its phonons a mean width of 22.3% of their frequencies, counting none as over 100%, which is too wide for the method, whose limit is 8%. That width may be the method's error, since the crystal has stiff bonds, with phonons up to 1038 cm⁻¹, and where such bonds swing, as in a molecular ion, this method can overstate four-phonon scattering. Without four-phonon scattering, whose calculated rates are unsure once they are so high, the mean width would be 5.5%. The fitted force constants give no imaginary phonon.", "The solution itself came to 0.84 W/(m K), as a mean over directions. That and the figures below may be far off, and count as no values. In our tests, crystals that were too anharmonic mostly came out at 0.4 to 0.9 times their measured conductivities, but CuI at 4 times. The force constants were fitted to the forces in 118 randomly displaced supercells, with Born charges found by perturbation theory with r²SCAN.", "By direction, the solution came to 0.96 W/(m K) in the plane of a and b, and 0.59 along c.", "The heat capacity is 2.91 MJ/(m³ K). In displacements as large as classical thermal motion's, the cubic forces are 24% of the harmonic ones. The strongest bonds set that figure, which says little of a loosely held atom. Over all the modes, most of which carry little heat, the phonons' widths are on average 22.3% of their frequencies, and would be 5.5% without four-phonon scattering. Four-phonon collisions make 58% of the scattering of those that carry the heat.", "Half of the heat is carried by phonons below 58 cm⁻¹, and nine tenths below 203, in a spectrum that reaches 1038 and whose widest gap runs from 631 to 937. Half is carried by free paths of over 1.3 nm, in modes that hold 0.89% of the heat capacity. Half is carried by phonons that are faster than 2.6 km/s, and half by those that live longer than 0.49 ps. These medians follow whichever modes still carry the heat, so more scattering can raise them.", "By frequency, in steps of 50 cm⁻¹ from zero, the shares of the heat are 40, 32, 10, 8, 3 and 3%, with 4% above 300. By branch, counted from the lowest at each wavevector, the first 6 carry 17, 31, 22, 3, 3 and 2%, and the other 30 together 22%.", "These are the 8 modes with the largest shares of the heat on this mesh of 729 wavevectors, each with its number of equivalent wavevectors, its frequency, speed and lifetime, and their joint share: branch 3 at q = (1/9, 0, 0), ×6, 48 cm⁻¹, 5.9 km/s, 1.5 ps, 9.3%; branch 2 at q = (1/9, 0, 0), ×6, 27 cm⁻¹, 3.2 km/s, 3.3 ps, 6.2%; branch 3 at q = (1/9, 0, 1/9), ×6, 53 cm⁻¹, 5.4 km/s, 0.57 ps, 2.4%; branch 2 at q = (1/9, 0, 1/9), ×6, 31 cm⁻¹, 3.2 km/s, 1.6 ps, 2.4%; branch 2 at q = (0, 1/9, 1/9), ×6, 32 cm⁻¹, 3.1 km/s, 1.4 ps, 2.0%; branch 3 at q = (1/9, 1/9, 0), ×6, 79 cm⁻¹, 4.9 km/s, 0.60 ps, 1.9%; branch 2 at q = (1/9, 1/9, 0), ×6, 45 cm⁻¹, 3.0 km/s, 1.5 ps, 1.8%; branch 3 at q = (0, 0, 1/9), ×2, 29 cm⁻¹, 4.8 km/s, 1.6 ps, 1.8%. The modes nearest Γ also stand for the longer waves that the mesh misses, so their shares, and those of the lowest frequencies, depend on the mesh. The four-phonon rates are sampled at random, so the lifetime and share of a mode that is scattered mostly that way can be far off.", "It would be 62% higher without four-phonon scattering, the same with one isotope of each element, and the same by relaxation times, which treat every collision as resisting the flow. Tunnelling between modes gives 72% of it, or 0.60 W/(m K), which is left out of the shares of the heat above. Our own correction for the longest sound waves, which phono3py's mesh samples poorly, gives 4% of the conductivity. In grains of 100 nm, whose walls scatter every phonon, it is 0.83 W/(m K), or 99% as much. That includes 0.60 W/(m K) of tunnelling, which was calculated again with the walls' scattering added to the modes' widths. Of the heat in those grains, tunnelling aside, half is carried below 60 cm⁻¹ and nine tenths below 209, and the lowest three branches carry 69%. With tunnelling, the conductivity within such a grain is 0.95 W/(m K) along a, 0.95 along b and 0.58 along c. Tunnelling isn't calculated again for the mean values without four-phonon scattering and with one isotope of each element, but is held at 0.60 W/(m K).", "By the fitted force constants, the lowest optical mode at Γ is 93 cm⁻¹, with 81% of its kinetic energy on O and 13% on Na (13% on Na3); and the lowest mode of the waves that double the cell, at M, is 30 cm⁻¹, moving the atoms mostly perpendicular to c, with 53% of its kinetic energy on O and 37% on Na (26% on Na3). Under 40 cm⁻¹ the fit can be off by tens of cm⁻¹, and can hide a weak instability. A mode can be low because its atoms are heavy, so these shares needn't show which atom is held most loosely.", "At 600 K its phonons are strongly damped. Heat then also shifts their frequencies, which is left out, and can change the value by a third or more. The widths and the four-phonon share may be too high, and the conductivity too low, since the crystal has stiff bonds, with phonons up to 1038 cm⁻¹, and where such bonds swing, as in a molecular ion, this method can overstate four-phonon scattering.", "A separate calculation of its harmonic spectrum, by frozen waves, found no imaginary mode at its own wavevectors.", "The remaining notes are on the crystal's structure and ground state.", "Learned potentials relaxed some other structures of this formula and put them higher, and DFT didn't calculate them, so one may still be lower."]}, "run_times": {"this_property": ["Drawing of randomly displaced supercells: 2 s on 4 vCPUs (Intel Xeon).", "r²SCAN single point, 86 runs: from 5 s (36 atoms, 12 k-points) to 39 s (60 atoms, 6 k-points) on 4 vCPUs, summing to 21 min.", "r²SCAN single point, 36 runs: from 4 s (60 atoms, 6 k-points) to 14 s (48 atoms, 12 k-points) on 16 vCPUs, summing to 5.1 min.", "r²SCAN DFPT permittivity and Born charges with their ground state (12 atoms, 72 k-points, further k-points of its own for the field's response): 7 s on 4 vCPUs (AMD EPYC 9R45).", "phono3py and FourPhonon, phonon Boltzmann transport with three-phonon scattering and randomly sampled four-phonon processes, after a fit of force constants to given forces (12 atoms, 729 three-phonon q-points): 3.7 min on 16 vCPUs (AMD EPYC).", "Together these used 3.8 vCPU-hours."]}}